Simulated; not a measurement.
{"formula": "NiAuS2", "space_group": "P6_3/mmc", "property": "magnetic ground state among collinear orders", "method": {"name": "r²SCAN", "program": "dft", "known_error": "On metals of V to Ni other than oxides and halides in our tests, it told rightly whether a magnet has a net moment or is an antiferromagnet in 82 of 96, made strong magnets' net moments 14% too large on average, and gave moments to 13 of 22 that have no magnetic order. Its competing phases and elements may have used any of our builds. Put on one zero, their energies agreed within 0.13 meV per atom in nine of ten, but about one magnetic run in fifty ended in another state."}, "notes": ["The moments are spins alone, and a site's is that within a sphere whose radius is about 0.4 of its atom's shortest bond.", "The values with spin–orbit coupling rest on a further run, with no atom moved and the spins started along c. All the others leave it out.", "Plain r²SCAN's moments in the antiferromagnetic metals that we tested were about right where the measured ones are large, but 1 to 2 μB too high where those are about 2 μB or less. Plain r²SCAN also gives moments, small or large, to many metals that have no magnetic order.", "Without a U, r²SCAN can turn an insulating sulfide or selenide with moments into a metal, as r²SCAN did GaV₄S₈ in our tests, though most such metals had no gap in HSE06 either."], "caution": "Some of these results are doubtful; see the notes after them.", "structure": {"cell": {"a": 3.407, "c": 13.977}, "sites": [["Ni", "2a", 0, 0, 0], ["Au", "2c", "1/3", "2/3", 0.25], ["S", "4f", "1/3", "2/3", 0.0856]], "relaxed_in": "r²SCAN", "starting_structure": "a calculated one from the Alexandria database"}, "values": {"magnetic_order": "antiferromagnetic", "kind_of_order_is_decided_in_this_method": true, "net_moment_μB_per_formula_unit": 0.0, "site_moments_μB": {"Ni": [0.78, -0.78]}, "with_spin_orbit": {"sizes_of_spin_moments_μB": {"Ni": 0.79}}, "without_it_on_the_same_k_points": {"sizes_of_spin_moments_μB": {"Ni": 0.79}}, "list_of_orders": [{"order": "spins opposed in none of the Ni–Ni pairs at 3.42 Å and half at 6.98 Å", "energy_meV_per_magnetic_atom": -11.8}, {"order": "the ground state's order (spins opposed in none of the Ni–Ni pairs at 3.42 Å and all at 6.98 Å)", "energy_meV_per_magnetic_atom": -5.2}, {"order": "parallel spins", "energy_meV_per_magnetic_atom": 0}, {"order": "spins opposed in 1/3 of the Ni–Ni pairs at 3.42 Å and none at 6.98 Å", "energy_meV_per_magnetic_atom": 31}]}, "ground_state": {"method": "r²SCAN", "program": "dft", "energy_above_hull_meV_per_atom": 0}, "notes_on_the_results": {"notes": ["By their coarse meshes of k-points, the list's energies can be several meV off.", "With no atom moved, an order that alternates from cell to cell lies 4.3 meV per Ni lower than the order that the search found.", "Spins are parallel out to 6.81 Å, and opposed in all of the Ni–Ni pairs at 6.99 Å and in all at 7.78 Å. The spins form alternating (001) layers, 7.0 Å apart.", "This is the lowest state found from nine collinear starts. The list's distances and energies, per Ni, are from rougher runs with fewer k-points, on the structure relaxed from parallel spins. With the two compared states relaxed and with the full k-points, this state lies 17.0 meV per Ni below parallel spins. The order that is lowest in the list ends 10.0 meV per Ni above this one. The list leaves out further states, from +41 up.", "The Ni ions lie on a symmetry axis and, by a rough count from the net moment, may have their d level partly filled, and no run started from a Jahn–Teller distortion that alternates from ion to ion. So r²SCAN could have missed a gap that needs such a distortion, or an order of the orbitals or charges."]}}